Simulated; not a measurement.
{"formula": "Ru2CrSb", "space_group": "Fm-3m", "property": "Bader charges", "method": {"name": "r²SCAN, with Bader's analysis of the density", "program": "our DFT code", "known_error": "In our tests on over 100 crystals, our DFT code's and VASP's mean charges of an element differed by 0.01 e in the median, and by about 0.3 e at most, in perchlorates, where our DFT code's match a calculation with all the electrons."}, "notes": ["A Bader charge is not an oxidation state: in a salt it's usually smaller, and in an alloy it also counts how the atoms share the space.", "Our own script averages the atoms' charges, and gives any maximum of the density on a bond between two like atoms of a non-metal or metalloid to those atoms.", "Electrons between the atoms, as in an electride, count as an atom's unless the density has a maximum there.", "The values leave out spin–orbit coupling.", "The remaining notes are on the crystal's structure and ground state.", "r²SCAN puts the magnetic metals Cr, Fe and Co too low in energy beside many of their compounds, so one that has been made can seem unstable, most of all where that element is among its competing phases.", "r²SCAN can give a metal moments that are too large, or that the real one lacks, and can choose the wrong order."], "caution": "The crystal's structure or ground state is in some doubt; see the notes after the results.", "values": {"mean_charges_e": {"Ru": -0.64, "Cr": 0.9, "Sb": 0.37}, "mean_basin_volumes_Å3": {"Ru": 16.7, "Cr": 10.1, "Sb": 16.2}}, "structure": {"cell": {"a": 6.208}, "sites": [["Ru", "8c", 0.25, 0.25, 0.25], ["Cr", "4a", 0, 0, 0], ["Sb", "4b", 0.5, 0.5, 0.5]], "relaxed_in": "r²SCAN", "starting_structure": "a calculated one from the Alexandria database"}, "ground_state": {"method": "r²SCAN", "program": "our DFT code", "energy_above_hull_meV_per_atom": 4, "magnetic_order": "antiferromagnetic"}, "notes_on_the_results": {"notes": ["The remaining notes are on the crystal's structure and ground state.", "In its magnetic order, a distortion strains the crystal by up to 0.2% and shifts atoms by up to 0.03 Å, which is averaged out in the structure that is given."]}, "run_times": {"this_property": ["Our DFT code, r²SCAN single point with Bader charges (8 atoms, 864 k-points, spin-polarised): 24 s on 16 vCPUs (AMD EPYC)."]}}